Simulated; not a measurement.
{"subject": "A step of wet etching: the Si–Si bond of SiH–Si across the dimer of a nine-atom cage cut from Si(100) and capped with H, attacked in water by HF₂⁻, with 3 further water molecules", "context": "The cluster is a free molecule that stands for one site of silicon, with no lattice to hold it. The etchant is met in buffered and dilute HF. Clusters and etchants are crossed systematically, so this needn't be a workable etch, and one step's rate isn't a film's etch rate.", "cluster_smiles": "[SiH2]1[SiH]2[SiH2][SiH:1]3[SiH2][SiH]1[SiH2][SiH:2]3[SiH2]2", "etchant_smiles": "[F-:3].F", "numbered_atoms": "1 is the centre, 2 leaves it, and 3 or an atom like it attacks. Protons on N, O, S and halogens are free to move, so the names are of the starting forms.", "total_charge": -1, "method": {"search": "A learned potential (OrbMol-v2), with a correction for the solvent that we fitted to DFT, searched at random for the complexes, intermediates and saddles, with protons passing directly or by way of the other molecules. It kept only paths on which the named etchant breaks the named bond, though a water may bind the centre too, and which leave the cluster's other bonds whole. So an attack by another of the molecules, on another bond or on a capping group may be faster. Most of that search ran on a quicker network that we taught to copy the potential, which then refined the lowest. All structures are closed shells, so no path by way of radicals, or of the solid's own electrons and holes, was searched.", "structures_and_vibrations": "B3LYP-D4 in PySCF, in a C-PCM continuum of water with SMD's radii (but at least 2 Å for metals), then converged the lowest candidates, followed each saddle downhill to both its ends by relaxations in short steps, and gave the vibrations, by differences of its forces. Its basis is def2-SVP on H to F, and def2-TZVP on heavier atoms without the main groups' f functions, with diffuse functions on N, chalcogens and halogens. Every structure, vibration and energy here is from DFT or beyond. ", "energies": "Final energies are single points by PySCF, in the def2-TZVPD basis with density fitting, in SMD's continuum of water at 25 °C, with SMD18's radii for Br and I and at least 2 Å for each metal. Elements past Kr have def2's scalar-relativistic core potentials, and there is no other relativity, no spin–orbit coupling and no counterpoise correction. The second continuum is C-PCM, with 1.2 times the van der Waals radii (1.32 Å for H, and at least 2.4 Å for metals) and no surface tensions. The values in a vacuum are on the same structures. There most ions with two or more negative charges don't bind their last electrons, which only the basis holds in. CCSD(T) is a composite estimate of its basis limit in a vacuum, with ωB97M-V's solvation energy added: Hartree–Fock in quadruple zeta, MP2's correlation extrapolated from triple and quadruple zeta (both by PySCF), and Psi4's DLPNO-CCSD(T) less its local MP2 in triple zeta, with its normal cut-offs, but for a tight one on pairs and looser ones on triples. The bases are jun-cc-pV(n+d)Z for H, B to F and Al to Cl, cc-pwCVnZ for the d block, and aug-cc-pwCVnZ less its highest diffuse shell for the heavier p block, with core potentials from Cu on. The d block's outer cores and the heavier p block's d shells are correlated, and other cores are frozen. On 14 small reactions of ours, the local approximation was 0.014 eV (0.6% of their mean size) from canonical CCSD(T) on average, and at most 0.04 eV (3%), and bound every complex a little too weakly.", "charges_and_bond_orders": "Charges, Wiberg's bond orders (both in intrinsic atomic orbitals) and frontier levels are ωB97M-V's in SMD. Atoms are numbered by their lines in that point's own structure, and angles are in degrees.", "free_energies": "A free energy adds to each method's energy the zero-point and thermal terms of a rigid rotor and harmonic oscillator, with Grimme's free-rotor entropy for soft modes, at 1 mol/L. Each state is the lowest arrangement that was found for it, with no symmetry number or entropy of conformers, so values are for one bond. Changes of conformer and of hydrogen bonds, the moves of protons away from an intermediate's centre or within the reactants' and products' complexes, and a metal's uptake of water are all taken to be fast.", "barriers_and_rates": "The barrier is the largest rise in free energy along the path, from the separate reactants, their complex, or any intermediate that is reached before that rise's top. B3LYP-D4, with estimated thermal terms, judges which minima off the path are so reached. But where such a minimum seemed deep enough to raise the barrier, and its way in lay within about 30 kJ/mol of that top, ωB97M-V at 25 °C settles it for all methods. Every method's barrier is along the path that is lowest by ωB97M-V, which needn't be its own lowest. Rates are Eyring's, with no tunnelling or recrossing. The continuum is that of pure water at 25 °C at every temperature, which is a rough stand-in for a hot or concentrated bath, and its own entropy is counted in the energy. Bringing molecules together costs a gas's entropy here, so a barrier from the separate reactants probably grows too fast with temperature, by roughly 15 kJ/mol in 100 K, and these rates give no reliable activation energy."}, "known_errors": "These calculations missed their check against measurements, in every method. On 31 measured rates of molecules in water, ωB97M-V's barriers are 13 kJ/mol (17%) off on average, which is over a hundredfold in rate. It orders 49 of 53 clearly different pairs of molecules' rates rightly, but its differences are about as far off as the measured ones are large. Against 19 etch rates of Si, Ge and their compounds, each taken as one site's barrier, it's 27 kJ/mol (30%) off, and orders only 16 of 21 clear pairs rightly, so it doesn't predict selectivities. Its 22 activation energies are 30 kJ/mol (51%) too low on average. No molecule tested an oxidation, fluoride's attack on Si, or any bond of Si or Ge but Si–O, and nothing tested HfO₂, ZrO₂, a low-k film or any III–V compound but AlN. For Si–Si and Si–H bonds, ωB97M-V's barriers are 4 kJ/mol (5%) off on average against five etch rates of silicon, in baths with no oxidant. In our own tests, three new searches in place of the one, with an earlier and less thorough way of following them up, moved 102 barriers by 4 kJ/mol (6%) on average, 13 of them by over 10, and by at most 26. Converging and vibrating the structures again in a triple-zeta basis on every atom moved 21 smaller cases' barriers by 1.2 kJ/mol (1.4%) on average, and by at most 4. The forces leave out the grid's response. Adding it, on a finer grid, moved 34 structures' free energies by 0.3 kJ/mol on average (0.4% of a typical barrier), and by at most 3.", "separate_reactants": {"about": "The zero of every level is the cluster alone at 1 mol/L, and the etchant together with its waters at 1 mol/L, each in the continuum. The etchant's waters are arranged as in a further search, for forms with fewer hydrogen bonds, whose softer vibrations lower the free energy. ", "cluster": {"centre": "Si4", "centre's_charge": 0.05, "centre's_neighbours": [{"atoms": "Si4–Si8", "group": "SiH(Si)(Si), which leaves", "length_ang": 2.376, "bond_order": 0.98, "charge": 0.04}, {"atoms": "Si4–Si3", "group": "SiH₂(Si)", "length_ang": 2.353, "bond_order": 0.99, "charge": 0.24, "angle_from_the_leaving_atom": 105}, {"atoms": "Si4–Si5", "group": "SiH₂(Si)", "length_ang": 2.353, "bond_order": 0.99, "charge": 0.24, "angle_from_the_leaving_atom": 105}, {"atoms": "Si4–H15", "group": "H", "length_ang": 1.489, "bond_order": 0.96, "charge": -0.08, "angle_from_the_leaving_atom": 114}], "highest_filled_eV": -8.945, "lowest_empty_eV": 0.28}, "etchant_with_its_waters": {"molecules": "HF₂⁻ + 3 H₂O", "highest_filled_eV": -11.33, "imaginary_modes_counted_as_real_per_cm": ["52i"]}}, "mechanism": "associative: the centre takes a new group, and the bond breaks afterwards", "lowest_path_found": [{"point": "the reactants' complex", "molecules": "Si₉H₁₄ + HF₂⁻ + 3 H₂O", "free_energy_at_25_C_kJ_per_mol": {"ωB97M-V": 38.8, "PBE0-D3(BJ)": 36.2, "r²SCAN-D4": 35.0, "LC-ωPBE-D3(BJ)": 38.7, "ωB97M-V in C-PCM": 41.9}, "energy_without_thermal_terms_by_ωB97M-V_kJ_per_mol": -26.9, "centre": "Si4", "centre's_charge": 0.05, "centre's_neighbours": [{"atoms": "Si4–Si8", "group": "SiH(Si)(Si), which leaves", "length_ang": 2.375, "bond_order": 0.98, "charge": 0.04}, {"atoms": "Si4–Si3", "group": "SiH₂(Si)", "length_ang": 2.352, "bond_order": 0.98, "charge": 0.24, "angle_from_the_leaving_atom": 105}, {"atoms": "Si4–Si5", "group": "SiH₂(Si)", "length_ang": 2.354, "bond_order": 0.99, "charge": 0.24, "angle_from_the_leaving_atom": 105}, {"atoms": "Si4–H20", "group": "H", "length_ang": 1.489, "bond_order": 0.96, "charge": -0.08, "angle_from_the_leaving_atom": 114}]}, {"point": "saddle 1", "what": "Between the two ends of its descents, Si4–F10 forms.", "unstable_mode_per_cm": "88i", "that_mode_mostly_changes": ["Si4–F10"], "free_energy_at_25_C_kJ_per_mol": {"ωB97M-V": 80.8, "PBE0-D3(BJ)": 84.8, "r²SCAN-D4": 79.4, "LC-ωPBE-D3(BJ)": 87.8, "ωB97M-V in C-PCM": 77.0}, "energy_without_thermal_terms_by_ωB97M-V_kJ_per_mol": 10.2, "centre": "Si4", "centre's_charge": 0.24, "centre's_neighbours": [{"atoms": "Si4–Si8", "group": "SiH(Si)(Si), which leaves", "length_ang": 2.362, "bond_order": 0.96, "charge": 0.07}, {"atoms": "Si4–Si3", "group": "SiH₂(Si)", "length_ang": 2.345, "bond_order": 0.97, "charge": 0.22, "angle_from_the_leaving_atom": 109}, {"atoms": "Si4–Si5", "group": "SiH₂(Si)", "length_ang": 2.417, "bond_order": 0.88, "charge": 0.12, "angle_from_the_leaving_atom": 99}, {"atoms": "Si4–F10", "group": "F", "length_ang": 2.201, "bond_order": 0.14, "charge": -0.72, "hydrogen_bonds_accepted": 1, "angle_from_the_leaving_atom": 79}, {"atoms": "Si4–H20", "group": "H", "length_ang": 1.485, "bond_order": 0.93, "charge": -0.11, "angle_from_the_leaving_atom": 122}]}, {"point": "intermediate 1", "what": "an adduct", "molecules": "Si₉H₁₄F⁻ + HF + 3 H₂O", "free_energy_at_25_C_kJ_per_mol": {"ωB97M-V": 70.8, "PBE0-D3(BJ)": 73.2, "r²SCAN-D4": 68.9, "LC-ωPBE-D3(BJ)": 81.5, "ωB97M-V in C-PCM": 66.7}, "energy_without_thermal_terms_by_ωB97M-V_kJ_per_mol": 2.6, "centre": "Si4", "centre's_charge": 0.37, "centre's_neighbours": [{"atoms": "Si4–Si8", "group": "SiH(Si)(Si), which leaves", "length_ang": 2.375, "bond_order": 0.94, "charge": 0.04}, {"atoms": "Si4–Si3", "group": "SiH₂(Si)", "length_ang": 2.352, "bond_order": 0.96, "charge": 0.19, "angle_from_the_leaving_atom": 109}, {"atoms": "Si4–Si5", "group": "SiH₂(Si)", "length_ang": 2.479, "bond_order": 0.8, "charge": 0.06, "angle_from_the_leaving_atom": 95}, {"atoms": "Si4–F10", "group": "F", "length_ang": 1.915, "bond_order": 0.26, "charge": -0.68, "hydrogen_bonds_accepted": 1, "angle_from_the_leaving_atom": 85}, {"atoms": "Si4–H20", "group": "H", "length_ang": 1.496, "bond_order": 0.89, "charge": -0.14, "angle_from_the_leaving_atom": 126}], "imaginary_modes_counted_as_real_per_cm": ["41i"]}, {"point": "held point 1", "what": "No lower saddle was found for this part, in which Si4–Si8 breaks. In its place this is the structure relaxed with Si4–Si8 held apart, from which DFT falls to the bonded side when it's let go.", "force_left_on_that_bond_eV_per_ang": 0.09, "free_energy_at_25_C_kJ_per_mol": {"ωB97M-V": 79.6, "PBE0-D3(BJ)": 89.2, "r²SCAN-D4": 82.8, "LC-ωPBE-D3(BJ)": 106.5, "ωB97M-V in C-PCM": 73.5}, "energy_without_thermal_terms_by_ωB97M-V_kJ_per_mol": 16.9, "centre": "Si4", "centre's_charge": 0.69, "centre's_neighbours": [{"atoms": "Si4–Si8", "group": "SiH(Si)(Si), which leaves", "length_ang": 3.817, "bond_order": 0.07, "charge": -0.43}, {"atoms": "Si4–Si3", "group": "SiH₂(Si)", "length_ang": 2.358, "bond_order": 0.97, "charge": 0.18, "angle_from_the_leaving_atom": 78}, {"atoms": "Si4–Si5", "group": "SiH₂(Si)", "length_ang": 2.356, "bond_order": 0.97, "charge": 0.19, "angle_from_the_leaving_atom": 84}, {"atoms": "Si4–F11", "group": "F", "length_ang": 1.679, "bond_order": 0.55, "charge": -0.59, "hydrogen_bonds_accepted": 1, "angle_from_the_leaving_atom": 169}, {"atoms": "Si4–H20", "group": "H", "length_ang": 1.479, "bond_order": 0.93, "charge": -0.13, "angle_from_the_leaving_atom": 67}], "other_imaginary_modes_counted_as_real_per_cm": ["7i"]}, {"point": "intermediate 2", "what": "an intermediate with the bond broken and a new group on the centre", "molecules": "Si₉H₁₄F⁻ + HF + 3 H₂O", "free_energy_at_25_C_kJ_per_mol": {"ωB97M-V": 76.9, "PBE0-D3(BJ)": 84.6, "r²SCAN-D4": 74.9, "LC-ωPBE-D3(BJ)": 105.6, "ωB97M-V in C-PCM": 74.3}, "energy_without_thermal_terms_by_ωB97M-V_kJ_per_mol": 10.8, "centre": "Si4", "centre's_charge": 0.72, "centre's_neighbours": [{"atoms": "Si4–Si8", "group": "SiH(Si)(Si), which leaves", "length_ang": 4.059, "bond_order": 0, "charge": -0.41}, {"atoms": "Si4–Si3", "group": "SiH₂(Si)", "length_ang": 2.352, "bond_order": 0.97, "charge": 0.18, "angle_from_the_leaving_atom": 82}, {"atoms": "Si4–Si5", "group": "SiH₂(Si)", "length_ang": 2.349, "bond_order": 0.97, "charge": 0.19, "angle_from_the_leaving_atom": 89}, {"atoms": "Si4–F10", "group": "F", "length_ang": 1.665, "bond_order": 0.58, "charge": -0.59, "hydrogen_bonds_accepted": 1, "angle_from_the_leaving_atom": 155}, {"atoms": "Si4–H20", "group": "H", "length_ang": 1.475, "bond_order": 0.92, "charge": -0.14, "angle_from_the_leaving_atom": 51}], "imaginary_modes_counted_as_real_per_cm": ["7i"]}, {"point": "saddle 2", "what": "Between the two ends of its descents, H29 moves from F10 to Si8.", "unstable_mode_per_cm": "414i", "that_mode_mostly_changes": ["F10–H29", "Si8–H29"], "free_energy_at_25_C_kJ_per_mol": {"ωB97M-V": 83.3, "PBE0-D3(BJ)": 90.1, "r²SCAN-D4": 76.3, "LC-ωPBE-D3(BJ)": 103.0, "ωB97M-V in C-PCM": 83.8}, "energy_without_thermal_terms_by_ωB97M-V_kJ_per_mol": 31.0, "centre": "Si4", "centre's_charge": 0.72, "centre's_neighbours": [{"atoms": "Si4–Si8", "group": "SiH(Si)(Si), which leaves", "length_ang": 4.27, "bond_order": 0, "charge": -0.21}, {"atoms": "Si4–Si3", "group": "SiH₂(Si)", "length_ang": 2.347, "bond_order": 0.97, "charge": 0.18, "angle_from_the_leaving_atom": 85}, {"atoms": "Si4–Si5", "group": "SiH₂(Si)", "length_ang": 2.343, "bond_order": 0.97, "charge": 0.2, "angle_from_the_leaving_atom": 90}, {"atoms": "Si4–F11", "group": "F", "length_ang": 1.662, "bond_order": 0.58, "charge": -0.58, "hydrogen_bonds_accepted": 1, "angle_from_the_leaving_atom": 149}, {"atoms": "Si4–H20", "group": "H", "length_ang": 1.479, "bond_order": 0.92, "charge": -0.14, "angle_from_the_leaving_atom": 44}], "other_changing_bonds": [{"atoms": "Si8–H29", "length_ang": 1.846, "bond_order": 0.54}, {"atoms": "F10–H29", "length_ang": 1.167, "bond_order": 0.38}]}, {"point": "the products' complex", "molecules": "Si₉H₁₅F₂⁻ + 3 H₂O", "free_energy_at_25_C_kJ_per_mol": {"ωB97M-V": -51.8, "PBE0-D3(BJ)": -16.8, "r²SCAN-D4": -40.0, "LC-ωPBE-D3(BJ)": -29.7, "ωB97M-V in C-PCM": -49.9}, "energy_without_thermal_terms_by_ωB97M-V_kJ_per_mol": -121.4, "centre": "Si4", "centre's_charge": 0.82, "centre's_neighbours": [{"atoms": "Si4–Si8", "group": "SiH₂(Si)(Si), which leaves", "length_ang": 4.785, "bond_order": 0, "charge": 0.2}, {"atoms": "Si4–Si3", "group": "SiH₂(Si)", "length_ang": 2.352, "bond_order": 0.95, "charge": 0.18}, {"atoms": "Si4–Si5", "group": "SiH₂(Si)", "length_ang": 2.351, "bond_order": 0.95, "charge": 0.18}, {"atoms": "Si4–F10", "group": "F", "length_ang": 1.921, "bond_order": 0.31, "charge": -0.64, "hydrogen_bonds_accepted": 2}, {"atoms": "Si4–F11", "group": "F", "length_ang": 1.746, "bond_order": 0.45, "charge": -0.67, "hydrogen_bonds_accepted": 0}, {"atoms": "Si4–H20", "group": "H", "length_ang": 1.488, "bond_order": 0.91, "charge": -0.17}]}], "barrier": {"at_25_C_kJ_per_mol": {"ωB97M-V": 83.3, "PBE0-D3(BJ)": 90.1, "r²SCAN-D4": 82.8, "LC-ωPBE-D3(BJ)": 106.5, "ωB97M-V in C-PCM": 83.8}, "range_over_the_methods_kJ_per_mol": 23.7, "that_range_as_percent_of_ωB97M-V's_barrier": 28, "by_ωB97M-V_it_runs": "from the separate reactants to saddle 2", "its_parts_by_ωB97M-V_kJ_per_mol": {"energy_in_a_vacuum": -23.3, "the_continuum": 54.3, "zero_point_energy": -5.6, "thermal_enthalpy": 0.4, "minus_T_times_entropy": 57.4}, "the_same_rise_by_the_structures'_B3LYP-D4_kJ_per_mol": 95.5}, "rates": [{"celsius": 25, "barrier_by_ωB97M-V_kJ_per_mol": 83.3, "log10_of_the_rate_per_second_with_1_mol_per_L_of_etchant": {"ωB97M-V": -1.8, "PBE0-D3(BJ)": -3.0, "r²SCAN-D4": -1.7, "LC-ωPBE-D3(BJ)": -5.9, "ωB97M-V in C-PCM": -1.9}, "log10_of_the_dilute_rate_constant_from_the_separate_reactants_by_ωB97M-V_L_per_mol_s": -1.8}, {"celsius": 80, "barrier_by_ωB97M-V_kJ_per_mol": 94.0, "log10_of_the_rate_per_second_with_1_mol_per_L_of_etchant": {"ωB97M-V": -1.0, "PBE0-D3(BJ)": -2.1, "r²SCAN-D4": -1.0, "LC-ωPBE-D3(BJ)": -4.5, "ωB97M-V in C-PCM": -1.1}}], "net_reaction": {"about": "That bond's reaction with the neutral reagent, between separate molecules in the continuum with no explicit water, each at 1 mol/L but for water, which is pure. Against eight measured equilibria, ωB97M-V's net reactions are 28 kJ/mol (109%) too favourable for the four in which HF replaces a borate's OH, and 6 (47%) off on average for the rest. Against the NBS tables (Wagman et al., J. Phys. Chem. Ref. Data 11, Suppl. 2, 1982), ωB97M-V in SMD hydrates a lone HF 14 kJ/mol (43%) too weakly, and a water 4 kJ/mol (16%) too strongly, which by itself makes the side with HF too high.", "smiles": "F + [SiH2]1[SiH]2[SiH2][SiH]3[SiH2][SiH]1[SiH2][SiH]3[SiH2]2 >> F[SiH]1[SiH2][SiH]2[SiH2][SiH2][SiH2][SiH]([SiH2]1)[SiH2]2", "free_energy_at_25_C_kJ_per_mol": {"ωB97M-V": -72.1, "PBE0-D3(BJ)": -53.1, "r²SCAN-D4": -69.7, "LC-ωPBE-D3(BJ)": -59.8, "CCSD(T)": -62.5, "ωB97M-V in C-PCM": -71.8}, "energy_without_thermal_terms_by_ωB97M-V_kJ_per_mol": -100.7}, "other_saddles_or_held_points": {"about": "These are the structures' own B3LYP-D4 energies, with no thermal terms, above the reactants' complex. None is on the paths above.", "list": [{"between": ["intermediate 2", "an intermediate with the bond broken and a new group on the centre"], "is_a_saddle": true, "energy_kJ_per_mol": 66.0, "changing_bonds_ang": ["Si–F 2.32", "F–H 1.15", "O–H 1.19"]}]}, "starts_in_the_search": 9842, "series": ["A bond across the dimer of a nine-atom cage cut from Si(100) and capped with H, in which what changes is the centre's groups", "Si–Si bonds of a centre with H in cages cut from silicon, in which what changes is the site", "SiH–Si across the dimer of a nine-atom cage cut from Si(100) and capped with H with each etchant"], "structures_ang": {"the separate cluster": ["Si 0.179 0.973 -2.211", "Si -1.474 -0.580 -1.582", "Si -2.588 0.202 0.332", "Si -0.836 0.200 1.903", "Si 0.384 2.157 1.434", "Si 1.636 1.467 -0.430", "Si 2.528 -0.532 0.420", "Si 0.584 -1.581 1.232", "Si -0.446 -2.489 -0.679", "H 0.963 0.425 -3.353", "H -0.476 2.228 -2.677", "H -2.379 -0.870 -2.729", "H -3.673 -0.747 0.709", "H -3.185 1.555 0.165", "H -1.294 0.101 3.315", "H 1.299 2.521 2.551", "H -0.507 3.316 1.160", "H 2.668 2.452 -0.860", "H 3.221 -1.360 -0.605", "H 3.495 -0.233 1.513", "H 0.843 -2.577 2.307", "H 0.540 -3.127 -1.593", "H -1.480 -3.500 -0.323"], "the reactants' complex": ["Si 1.476 -1.091 1.438", "Si -0.773 -0.406 1.556", "Si -1.400 0.760 -0.383", "Si 0.052 2.608 -0.273", "Si 2.115 1.765 -1.030", "Si 2.907 0.698 0.905", "Si 2.599 2.423 2.469", "Si 0.361 3.011 2.047", "Si -0.916 1.348 3.114", "F -3.353 -1.370 -3.503", "F -1.224 -1.509 -4.321", "O 0.601 -2.172 -2.530", "O -0.956 -3.621 -0.798", "O -3.473 -2.403 -0.970", "H 1.873 -1.659 2.757", "H 1.631 -2.169 0.423", "H -1.652 -1.562 1.882", "H -2.827 1.174 -0.272", "H -1.221 0.002 -1.644", "H -0.421 3.799 -1.029", "H 1.934 0.831 -2.176", "H 3.052 2.845 -1.447", "H 4.316 0.224 0.802", "H 3.531 3.547 2.177", "H 2.809 1.993 3.878", "H 0.016 4.397 2.466", "H -0.367 1.002 4.453", "H -2.335 1.769 3.284", "H -2.313 -1.434 -3.904", "H -0.064 -1.884 -3.207", "H 0.939 -1.349 -2.146", "H -0.345 -3.084 -1.362", "H -0.537 -3.648 0.075", "H -2.589 -2.820 -0.860", "H -3.446 -2.015 -1.871"], "saddle 1": ["Si -2.054 -0.105 3.013", "Si -0.318 -1.477 2.218", "Si -0.302 -1.327 -0.131", "Si 0.579 0.826 -0.427", "Si -1.507 2.015 -0.153", "Si -1.854 2.080 2.170", "Si 0.248 2.921 2.790", "Si 1.664 1.501 1.560", "Si 1.719 -0.481 2.824", "F 2.488 -0.257 -0.591", "F -0.685 -3.972 -3.325", "O 0.297 -1.870 -3.999", "O -1.488 0.187 -3.684", "O 2.679 -1.414 -2.844", "H -2.044 -0.083 4.505", "H -3.366 -0.683 2.600", "H -0.487 -2.864 2.742", "H -1.695 -1.453 -0.651", "H 0.489 -2.441 -0.716", "H 1.000 1.327 -1.760", "H -2.687 1.418 -0.856", "H -1.459 3.443 -0.606", "H -2.994 2.914 2.654", "H 0.361 4.347 2.365", "H 0.519 2.872 4.255", "H 3.020 2.081 1.351", "H 1.796 -0.220 4.290", "H 2.869 -1.358 2.467", "H -2.035 0.126 -2.884", "H -0.309 -1.109 -3.825", "H -0.272 -3.079 -3.586", "H 1.157 -1.676 -3.532", "H -1.053 1.051 -3.615", "H 2.614 -0.973 -1.938", "H 3.110 -2.266 -2.683"], "intermediate 1": ["Si -2.051 -0.115 3.086", "Si -0.328 -1.440 2.194", "Si -0.334 -1.264 -0.157", "Si 0.621 0.862 -0.471", "Si -1.545 1.997 -0.067", "Si -1.894 2.074 2.255", "Si 0.205 2.941 2.842", "Si 1.627 1.582 1.557", "Si 1.719 -0.439 2.762", "F 2.312 0.042 -0.838", "F -0.825 -3.982 -3.333", "O 0.337 -2.003 -4.099", "O -1.166 0.266 -3.750", "O 2.697 -1.625 -2.831", "H -1.984 -0.132 4.577", "H -3.370 -0.704 2.711", "H -0.454 -2.843 2.689", "H -1.726 -1.372 -0.681", "H 0.434 -2.411 -0.721", "H 0.774 1.528 -1.801", "H -2.761 1.429 -0.742", "H -1.534 3.439 -0.494", "H -3.026 2.899 2.776", "H 0.288 4.377 2.443", "H 0.533 2.870 4.295", "H 2.990 2.165 1.392", "H 1.871 -0.242 4.233", "H 2.852 -1.296 2.309", "H -1.880 0.125 -3.108", "H -0.202 -1.187 -3.946", "H -0.336 -3.143 -3.634", "H 1.195 -1.863 -3.614", "H -0.596 0.934 -3.334", "H 2.560 -1.011 -2.063", "H 2.994 -2.459 -2.436"], "held point 1": ["Si 3.426 1.159 -1.080", "Si 2.446 0.771 1.015", "Si 1.184 -1.205 0.905", "Si -0.213 -1.426 -0.982", "Si 0.576 -0.443 -2.973", "Si 1.735 1.569 -2.654", "Si 0.190 3.132 -1.835", "Si -0.858 2.192 0.052", "Si 0.946 2.499 1.531", "F -2.731 1.063 3.852", "F -0.210 -3.073 -1.308", "O -2.354 -2.620 2.153", "O -2.880 -0.015 1.676", "O -2.193 -4.492 0.130", "H 4.270 0.004 -1.503", "H 4.326 2.345 -0.991", "H 3.525 0.553 2.027", "H 2.096 -2.387 0.836", "H 0.370 -1.366 2.143", "H -1.644 -1.157 -0.724", "H 1.471 -1.466 -3.589", "H -0.576 -0.256 -3.902", "H 2.355 1.948 -3.960", "H -0.771 3.368 -2.961", "H 0.914 4.436 -1.678", "H -1.705 3.393 0.446", "H 0.554 2.288 2.962", "H 1.715 3.786 1.530", "H -2.633 -0.976 1.757", "H -2.311 -3.278 1.416", "H -1.515 -4.147 -0.480", "H -2.232 0.405 1.058", "H -2.781 0.613 2.949", "H -1.487 -2.675 2.584", "H -3.003 -4.541 -0.401"], "intermediate 2": ["Si -0.175 -3.749 -0.841", "Si 1.033 -2.650 0.843", "Si -0.437 -1.190 1.946", "Si -1.603 0.247 0.495", "Si -2.488 -0.842 -1.388", "Si -0.843 -2.155 -2.427", "Si 1.006 -0.873 -3.113", "Si 2.001 0.376 -1.370", "Si 2.810 -1.469 -0.143", "F -2.870 0.883 1.368", "F -0.699 4.361 -0.196", "O 1.311 3.191 0.372", "O -1.955 3.581 2.166", "O 0.558 2.700 2.927", "H -1.353 -4.474 -0.284", "H 0.702 -4.767 -1.488", "H 1.481 -3.649 1.861", "H 0.283 -0.374 2.967", "H -1.482 -1.970 2.671", "H -0.812 1.428 0.100", "H -3.612 -1.703 -0.921", "H -3.056 0.175 -2.318", "H -1.502 -2.850 -3.575", "H 0.482 0.014 -4.202", "H 1.882 -1.855 -3.834", "H 3.298 0.652 -2.123", "H 3.615 -2.515 -0.858", "H 3.689 -1.042 0.994", "H 0.183 3.840 0.011", "H 1.414 2.339 -0.142", "H 1.141 2.922 1.316", "H -2.495 2.796 1.971", "H -1.650 3.898 1.291", "H 0.523 1.761 3.164", "H -0.381 2.960 2.759"], "saddle 2": ["Si 3.522 0.405 0.445", "Si 1.748 -0.635 1.576", "Si 0.624 -2.016 0.046", "Si -0.084 -0.796 -1.829", "Si 1.664 0.387 -2.848", "Si 2.643 1.786 -1.236", "Si 1.120 3.323 -0.314", "Si -0.684 2.416 0.920", "Si 0.397 1.045 2.508", "F -3.207 1.339 -0.321", "F -0.735 -1.873 -2.915", "O -2.543 -1.813 2.825", "O -2.989 -3.128 -1.625", "O -3.607 -1.239 0.367", "H 4.304 1.228 1.411", "H 4.450 -0.604 -0.141", "H 2.297 -1.524 2.643", "H 1.567 -3.058 -0.451", "H -0.536 -2.708 0.667", "H -1.197 0.122 -1.501", "H 2.668 -0.588 -3.358", "H 1.140 1.165 -4.004", "H 3.760 2.516 -1.909", "H 1.968 4.238 0.512", "H 0.626 4.162 -1.450", "H -0.999 3.615 1.792", "H 1.297 1.786 3.446", "H -0.603 0.365 3.390", "H -2.195 1.730 0.110", "H -1.862 -1.148 3.010", "H -2.880 -1.584 1.923", "H -2.631 -3.904 -1.165", "H -2.271 -2.847 -2.219", "H -3.341 -1.839 -0.365", "H -3.431 -0.322 0.058"], "the products' complex": ["Si 0.264 0.458 -1.720", "Si 1.594 -1.246 -0.807", "Si 0.696 -2.181 1.156", "Si -0.830 -0.770 2.256", "Si -0.991 1.541 1.851", "Si -0.019 2.209 -0.185", "Si 2.103 3.065 0.333", "Si 3.357 1.360 1.345", "Si 3.681 -0.330 -0.249", "F -1.880 -0.937 0.657", "F 0.123 -0.613 3.711", "O -2.358 -2.743 -1.279", "O -3.816 -1.088 -2.917", "O -3.780 0.593 -0.634", "H 0.973 1.004 -2.915", "H -1.040 -0.070 -2.197", "H 1.800 -2.307 -1.839", "H -0.001 -3.441 0.762", "H 1.842 -2.588 2.022", "H -1.964 -1.418 2.968", "H -2.432 1.928 1.804", "H -0.371 2.366 2.930", "H -0.830 3.290 -0.822", "H 2.825 3.523 -0.888", "H 1.972 4.237 1.245", "H 4.654 1.870 1.873", "H 4.349 0.265 -1.441", "H 4.577 -1.396 0.284", "H -3.257 -1.730 -2.414", "H -2.140 -2.119 -0.548", "H -1.501 -3.002 -1.649", "H -3.224 -0.718 -3.589", "H 2.584 0.805 2.490", "H -3.850 0.089 -1.473", "H -3.110 0.095 -0.122"]}, "run_times": ["search by a learned potential (OrbMol-v2) plus a model of solvation (35 atoms): 993 s on 32 vCPUs (AMD EPYC).", "convergence of saddles, with the descents to their ends, by B3LYP-D4 in C-PCM water, in PySCF, 5 runs (35 atoms): 1,064 to 4,224 s each on 16 vCPUs (AMD EPYC).", "relaxation of the lowest candidates by B3LYP-D4 in C-PCM water, in PySCF, 6 runs (23 to 35 atoms): 46 to 1,133 s each on 16 vCPUs (AMD EPYC).", "vibrations by B3LYP-D4 in C-PCM water, in PySCF, 16 runs (23 to 35 atoms): 396 to 1,259 s each on 32 vCPUs (AMD EPYC, Intel Xeon).", "def2-TZVPD single points in PySCF, in four functionals in SMD water, and in ωB97M-V also in C-PCM and a vacuum, 8 runs (35 atoms): 1,216 to 1,489 s each on 8 vCPUs (AMD EPYC).", "search by a learned potential (OrbMol-v2) plus a model of solvation, 3 runs (12 to 25 atoms): 33 to 333 s each on 16 vCPUs (AMD EPYC).", "relaxation of the lowest candidates by B3LYP-D4 in C-PCM water, in PySCF, 2 runs (2 to 12 atoms): 12 to 105 s each on 4 vCPUs (AMD EPYC).", "vibrations by B3LYP-D4 in C-PCM water, in PySCF, 2 runs (2 to 12 atoms): 7 to 189 s each on 4 vCPUs (AMD EPYC).", "search by a learned potential (OrbMol-v2) plus a model of solvation (2 atoms): 11 s on 4 vCPUs (AMD EPYC).", "def2-TZVPD single points in PySCF, in four functionals in SMD water, and in ωB97M-V also in C-PCM and a vacuum, 4 runs (2 to 25 atoms): 11 to 1,192 s each on 4 vCPUs (AMD EPYC, Intel Xeon)."]}